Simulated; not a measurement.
{"formula": "Cu2GaAlSe2S2", "space_group": "C2", "property": "point defect", "of": {"defect": "Ga vacancy"}, "method": {"name": "r²SCAN supercell at one k-point, searched from several starting structures in PBEsol, corrected for its size, and set against HSE06's band edges", "program": "VASP 6.6.1, with our DFT code for the band edges and the permittivity, and pydefect 0.10.1 for the correction"}, "notes": ["Charges from +1 to −3 were calculated, in a supercell of 48 atoms whose images lie 10.2 Å apart. There, at one mean-value k-point, away from Γ, VASP relaxed 31 defect structures with PBEsol, and then, with r²SCAN, the best at each charge that the defect held. A relaxation stops, often at its first step in the second functional, once it is predicted to gain under 4 meV more in the first or 8 meV in the second, and that gain is counted. One that runs out of steps may have up to 50 meV left. The size correction (after Kumagai and Oba) uses a static permittivity of 9.2 to 9.9 by axis.", "The remaining notes are on the crystal's structure and ground state.", "r²SCAN puts Cu's and Ag's filled d levels too high, so such a compound's gap is typically 0.6 to 1.1 eV too narrow, and can close."], "caution": "Some of these results are doubtful; see the notes after them.", "values": {"host_band_gap_eV": 2.17, "stable_charges": [0, -1, -2, -3], "further_charges_may_be_stable": true, "transition_levels": [{"charges": "0/-1", "above_valence_band_eV": null, "below_conduction_band_eV": null}, {"charges": "-1/-2", "above_valence_band_eV": null, "below_conduction_band_eV": null}, {"charges": "-2/-3", "above_valence_band_eV": 1.02, "below_conduction_band_eV": 1.16}], "formation_energy_with_fermi_level_at_valence_band_top_eV": {"0": null, "-1": null, "-2": 4.01, "-3": 5.02}, "formation_energy_with_fermi_level_in_mid_gap_eV": 1.76, "growth_for_these_energies": {"favours_the_defect": "most", "chemical_potentials_from_elements_at_0_K_eV": {"Ga": -1.82}, "in_equilibrium_with": ["the phases into which the crystal would decompose, in its place", "elemental Se", "solid CuGaSe₂ from the Materials Project", "solid Cu₂GaSe₃ from OQMD"]}, "opposite_growth": {"chemical_potentials_from_elements_at_0_K_eV": {"Ga": -0.47}, "in_equilibrium_with": ["the phases into which the crystal would decompose, in its place", "elemental Cu", "solid CuGaSe₂ from the Materials Project", "solid GaSe from the Materials Project"], "adds_to_formation_energy_eV": 1.35}, "unpaired_electrons": {"0": 1, "-1": null, "-2": 1, "-3": 0}}, "structure": {"cell": {"a": 7.705, "b": 10.788, "c": 5.462, "beta": 135.1}, "sites": [["Cu", "2a", 0, 0, 0], ["Cu", "2b", 0, 0.2795, 0.5], ["Ga", "2a", 0, 0.5131, 0], ["Al", "2b", 0, 0.7711, 0.5], ["Se", "4c", 0.2442, 0.1417, 0.9971], ["S", "4c", 0.249, 0.8897, 0.5072]], "relaxed_in": "r²SCAN", "starting_structure": "a calculated one from the Materials Project"}, "ground_state": {"method": "r²SCAN", "program": "our DFT code", "energy_above_hull_meV_per_atom": 30, "magnetic_order": "none"}, "notes_on_the_results": {"notes": ["Aligned by the mean electrostatic potential, HSE06's valence-band top lies 0.70 eV below r²SCAN's, and its conduction-band bottom 0.13 eV above r²SCAN's, whose gap is 1.34 eV with the supercell's settings. Unless it is said below, a deep level stays put while those edges move, so its depth changes by that edge's shift.", "At a charge of 0, −1 and −2 the hole has a wide orbital made of the band's own states, so that hole's energy is counted from the valence-band top, and moves with it from r²SCAN to HSE06. It isn't clear whether one of its orbitals shifts with a band edge from r²SCAN to HSE06, which leaves its donor level, its acceptor level and its level (−1/−2) unsettled.", "At a charge of −3, its 2 nearest S (at first 2.32 Å away) move by under 0.05 Å on average, and its 2 nearest Se (at first 2.40 Å away) move about 0.15 Å inwards. At a charge of −2, with one unpaired electron and 49% of the atoms' spin on one Se and five Cu, its 2 nearest S (at first 2.32 Å away) move by under 0.05 Å on average, and its 2 nearest Se (at first 2.40 Å away) move about 0.15 Å inwards. At a charge of −1, with two unpaired electrons, its 2 nearest S (at first 2.32 Å away) move by under 0.05 Å on average, and its 2 nearest Se (at first 2.40 Å away) move about 0.2 Å inwards. At a charge of 0, with one unpaired electron and 63% of the atoms' spin on two Se and three Cu, its 2 nearest S (at first 2.32 Å away) move about 0.5 Å inwards, and its 2 nearest Se (at first 2.40 Å away) move about 0.15 Å inwards, and two S have formed a bond of 2.18 Å.", "These energies put the crystal 30 meV per atom above its competing phases of other formulas, which is within the functional's error, so it is taken as level with them, which narrows the chemical potentials' range or fixes them.", "The following capture's numbers are only for information, and aren't settled, since a carrier has a wide orbital, which so small a cell confines. At a charge of −2 the defect can capture an electron from the conduction-band bottom, which frees 1.16 eV. The atoms then move, by 1.1 amu^½ Å in mass-weighted distance, and give 0.07 eV to phonons, so the emission peaks at 1.08 eV. Of that relaxation, 0.04 eV is the correction for the cell's size, mostly for the ions' polarisation beyond it. The motion and its forces are only those within the cell. They relax too little within the cell for the phonons' energy to be told from noise, but by a classical estimate the band is 0.15 eV wide at half its height at 300 K. As it came, that energy is 33 meV, for a Huang–Rhys factor of 2.2, which is only for information. The two states' parabolas cross 4.0 eV up, which is the classical barrier to capture without light. Any error in HSE06's gap passes into these energies.", "At a charge of +1 at least one starting structure didn't settle, or rearranged the whole cell, and is left out. At a charge of −1 or above, the vacancy's holes can bond the anions around it in many ways. So further starting structures brought those anions together, or moved one towards the empty site. The most promising new structures, if any, were also relaxed in r²SCAN, and count where it finds them clearly lower. A still lower one isn't ruled out. The spin isn't settled, since with no unpaired electrons the charge of −1 lies only about 0.06 eV higher than with two.", "These numbers aren't settled, and are only for information. With the Fermi level at the valence-band top, the formation energy came out at 3.19 eV at a charge of 0 and 3.43 eV at −1. Counted from the valence-band top, the runs put the level (0/−1) at 0.24 eV and the level (−1/−2) at 0.57 eV.", "With the Fermi level at the valence-band top, the formation energy is 3.37 eV at a charge of +1. By these runs that charge is never stable, and in a larger cell the defect may not keep it.", "With the Fermi level less than 0.50 eV below the conduction-band bottom its energy is below zero, so it would form until it had pushed the Fermi level back.", "The size correction reaches 2.5 eV, so the energy at a charge of −3 is less sure. Each charge's spin was chosen at a k-point that splits degenerate levels, and in PBEsol unless another came close there, so a higher one may be the true one."], "on_the_method": {"known_error": "This sort of defect wasn't checked systematically, but donors' levels deeper than 0.1 eV were 0.4 eV from measured ones on average, and anion vacancies' 0.6 eV; formation energies were 0.5 eV off for Schottky and Frenkel pairs, nearly all in halides, and a like calculation of neutral oxygen vacancies was 0.8 eV off."}}, "run_times": {"this_property": ["Our DFT code, r²SCAN single point (8 atoms, 75 k-points): 11 s on 4 vCPUs (Intel Xeon 6975P-C).", "Our DFT code, HSE06 single point with band energies (8 atoms, 112 k-points, bands at 3 k-points): 2.0 min on 16 vCPUs (AMD EPYC).", "Our DFT code, r²SCAN single point with band energies (8 atoms, 128 k-points, bands at 4 k-points): 14 s on 4 vCPUs (AMD EPYC).", "Our DFT code, r²SCAN DFPT Γ-point phonons, permittivity and Born charges with their ground state (8 atoms, 128 k-points, further k-points of its own for the field's response): 93 s on 16 vCPUs (AMD EPYC).", "pydefect, finite-size charge corrections, 36 runs: 2 to 3 s each on 4 vCPUs (AMD EPYC), summing to 84 s.", "Its runs, timed or not, include those on the perfect crystal, and any on an element, but not those behind its hull of competing phases."]}}